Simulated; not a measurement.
{"film": "hydrogenated amorphous silicon nitride (SiN:H) with 20% H", "guest": "Mg", "charge": "0", "method": "Plane-wave PAW DFT in our DFT code, at Γ, in fixed periodic cells with one added atom of the guest. Many starts were proposed by a learned potential, and r²SCAN found every structure here, with a cutoff of 330 eV, coarse grids and a held total spin. Energies are single points at those structures, with a free spin and the program's search for lower electronic states, in r²SCAN, r²SCAN+rVV10 and PBEsol at 570 eV, and in HSE06 and DD-PBE0 at 510 eV. (The cutoffs are smooth, and the program's warnings quote their upper ends, 10% higher.) Another method may prefer another site, spin or path than r²SCAN's. DD-PBE0 is PBE0 with 1/ε∞ of exact exchange, here 0.28. A full shell with a wide gap was tested for a magnetic state only in r²SCAN. There is no spin–orbit coupling, and no thermal or zero-point term. A cell's highest filled and lowest empty Kohn–Sham levels are given where they lie at the guest, shifted for its images, which can put them outside the gap.", "cells": "The film is modelled by 5 periodic cells, with no surface, which were chosen from 12 for a low energy and a wide gap. Each was built from chosen groups, with no dangling bond, by Wooten, Winer and Weaire's bond switching on our own rough springs, at a chosen 2.5 g/cm³, so its chemistry is assumed, and a deposited film has more defects. The learned potential PET-MAD-S 1.6 then relaxed each, with or without a brief anneal, and kept whichever of 40 or more local disturbances lowered it, and r²SCAN+rVV10 relaxed it to zero stress. This record uses 4 of them. Once relaxed, the fourth has one twofold N.", "check_against_measurements": "This film and charge haven't been checked. In the method's main check, which it missed, singly charged ions' barriers in SiO₂ and As₂Se₃ were about a quarter too low. Six looser comparisons were from 56% too low to 31% too high, and four disputed or doubtful measurements were missed by factors of 2 to 9.", "known_errors": "Cells' barriers scatter by a median 21% of their mean. A missed chain leaves a barrier too high, and a missed site too low. Searched twice as hard from another seed, 11 barriers under 2.8 eV moved by a mean of 7% (37% at worst). Higher ones are usually too high: 11 moved by a mean of 12% (39% at worst), mostly downwards. The RPA, at r²SCAN's structures, differed from 113 full shells' barriers by a mean of 4%, and VASP's r²SCAN from 14 barriers by 1%. In cells four times as large, 9 barriers at charge +1 moved by a mean of 1.4%, and 3 other saddles weren't found again. Real films have rarer and deeper traps, and other defects, than a few small cells do.", "film_alone": {"atoms_in_a_cell": {"Si": 44, "N": 62, "H": 26}, "density_g_per_cm3": 2.55, "r²SCAN_permittivity_at_Γ_as_a_median_of_three_cells": {"static": 6.71, "optical": 3.53}, "gap_at_Γ_eV": {"r²SCAN": 4.3, "r²SCAN+rVV10": 4.19, "PBEsol": 3.71, "HSE06": 5.17, "DD-PBE0": 6.19}, "flaws_summed_over_these_cells": {"N with 4 bonds": 1, "N with 2 bonds": 1}}, "definitions": "A cell's barrier is the highest top on the lowest chain of hops found that takes the guest from its lowest site to a site at least 10 Å away, and counts from the lowest site. The search, in r²SCAN, pulled the guest from the low sites in many directions, ran elastic bands between some of them, converged the saddles that mattered, and relaxed to both sides of each. The other methods were run only at the first site and r²SCAN's one or two highest tops, so they can miss their own highest. It's that atom's own barrier, with no field and no other defect. The charge is the whole cell's, and the barrier has no correction for its images. The film's strain energy is that of its atoms as they stand, with the guest taken away, over the untouched film. Its lasting change compares the last site with the first, each emptied and relaxed. Two of the film's atoms count as bonded up to 0.33 Å over their covalent radii's sum, unless both are Si, Ge, B or P and they share two or more N, O or C neighbours. A bond is listed as broken or made only if their distance also changes by over 0.5 Å, and a metal's contacts with metals, Si or Ge aren't listed.", "this_charge's_mean_energy_over_the_stablest_at_mid-gap_eV": {"r²SCAN": 0.0, "HSE06": 0.0}, "mean_barrier_eV": {"r²SCAN": 2.96, "r²SCAN+rVV10": 2.93, "PBEsol": 2.71, "HSE06": 2.97, "DD-PBE0": 3.0}, "methods_spread_percent_of_r²SCAN's": 10, "methods_agree_on_the_cells'_order": true, "rates": {"about": "log₁₀ of the rate a second of such a move, from each method's mean barrier, with an assumed prefactor of 10¹³ a second, no field, and the film and the charge unchanged. An error of 0.2 eV is 1.5 powers of ten at 400 °C.", "100 °C": {"r²SCAN": -27.0, "r²SCAN+rVV10": -26.6, "PBEsol": -23.6, "HSE06": -27.1, "DD-PBE0": -27.5, "r²SCAN's_slowest_and_fastest_cells": [-29.6, -23.4]}, "400 °C": {"r²SCAN": -9.2, "r²SCAN+rVV10": -8.9, "PBEsol": -7.3, "HSE06": -9.2, "DD-PBE0": -9.5, "r²SCAN's_slowest_and_fastest_cells": [-10.6, -7.2]}}, "by_cell": {"cell 1": {"search": "8 paths that a learned potential proposed, 323 pulls (29 of them drawing together atoms of the film that had lost a bond) and 11 bands met 142 sites and 51 converged saddles, in 11,823 force calls, of which the last 7,321 gained little or nothing.", "barrier_eV": {"r²SCAN": 3.15, "r²SCAN+rVV10": 3.11, "PBEsol": 3.0, "HSE06": 3.25, "DD-PBE0": 3.28}, "r²SCAN": {"lowest_site": {"film's_bonds_changed": {"broken": {"Si–N": 1, "N–H": 1}, "made": {"Si–H": 1}}, "neighbours_Å": "N 1.96, N 2.17, N 2.19, N 2.35", "guest's_Bader_charge_e": 1.73, "cell's_moment_μB": 0, "film's_strain_energy_eV": 4.72, "atoms_within_3.6_Å_of_the_guest_xyz": "N -1.53 0.82 -0.91; N 0.56 1.83 1.02; N 0.33 -2.12 0.43; N -0.93 -0.47 2.11; Si 0.49 -1.58 2.10; N 1.82 -0.52 2.26; N 2.44 -1.25 -1.08; Si 1.33 2.64 -0.38; Si -1.29 2.42 -1.30; N 0.39 2.40 -1.84; Si 1.56 1.19 2.37; Si 1.50 -2.64 -0.79; Si -2.52 -1.23 1.63; H 2.36 -1.01 -2.06; Si -3.18 0.54 -0.74; N 2.74 1.72 -0.73; Si -0.85 2.94 1.53; N -3.28 -1.05 0.04; Si -1.00 -3.30 0.43; H 0.67 -2.84 -1.99; H -1.64 -3.02 -0.86; Si -1.08 0.79 3.33"}, "highest_top": {"distance_from_the_lowest_site_Å": 9.6, "film's_bonds_changed_since_then": {"broken": {"Si–N": 1}, "made": {"Si–N": 1}}, "neighbours_Å": "N 1.96, N 2.13", "guest's_Bader_charge_e": 1.74, "cell's_moment_μB": 0, "lowest_empty_level": {"over_the_film's_valence_edge_eV": 2.88, "share_on_the_guest": 0.49}, "film's_strain_energy_eV": 6.16, "atoms_within_3.6_Å_of_the_guest_xyz": "N -1.74 0.79 -0.43; N 0.96 0.77 -1.73; H 0.37 0.09 -2.23; H -0.32 2.57 1.25; N -0.94 2.01 1.85; Si 0.02 2.29 -1.88; H 2.79 1.02 0.25; Si -2.34 1.65 0.90; Si -2.91 -0.03 -1.33; N -0.02 3.24 -0.53; N -0.56 -3.26 -0.48; N -2.02 -0.91 -2.56; N 1.00 -2.09 -2.48; H -1.90 -1.92 2.17; N 0.80 -2.83 2.00; Si 2.57 0.39 -2.44"}, "hops": [{"top_eV": 0.37, "top_is": "a site with next to no barrier beside it", "neighbours_at_the_top_Å": "N 1.92, N 2.17, N 2.19, N 2.23", "next_site_eV": 0.01, "neighbours_there_Å": "N 1.96, N 2.16, N 2.19, N 2.33", "guest_moves_Å": 0.0, "film's_largest_move_Å": 1.1, "lesser_sites_passed": 1}, {"top_eV": 3.01, "neighbours_at_the_top_Å": "N 1.97, N 1.97, N 2.12, N 2.31, Si 2.42, N 2.45, Si 2.47, N 2.56, N 2.72", "next_site_eV": 0.94, "neighbours_there_Å": "N 2.06, N 2.10, N 2.11, N 2.16, N 2.30", "guest_moves_Å": 5.0, "film's_largest_move_Å": 2.2}, {"top_eV": 2.26, "neighbours_at_the_top_Å": "H 1.84, N 2.00, N 2.09, N 2.13, N 2.41, N 2.62", "next_site_eV": 1.76, "neighbours_there_Å": "N 2.01, N 2.05, H 2.08, N 2.15, N 2.29, N 2.30", "guest_moves_Å": 0.2, "film's_largest_move_Å": 2.3}, {"top_eV": 2.35, "neighbours_at_the_top_Å": "N 2.05, N 2.05, N 2.22, N 2.31, N 2.69", "next_site_eV": 1.8, "neighbours_there_Å": "N 2.07, H 2.20, N 2.22, N 2.27, N 2.44", "guest_moves_Å": 3.1, "film's_largest_move_Å": 1.7, "lesser_sites_passed": 1}, {"top_eV": 2.81, "neighbours_at_the_top_Å": "N 2.10, H 2.17, N 2.17, N 2.23, H 2.25, N 2.49", "next_site_eV": 2.48, "neighbours_there_Å": "N 2.06, N 2.12, N 2.14, H 2.21, N 2.23", "guest_moves_Å": 2.6, "film's_largest_move_Å": 1.0, "lesser_sites_passed": 1}, {"top_eV": 3.15, "neighbours_at_the_top_Å": "N 1.96, N 2.13", "next_site_eV": 2.16, "neighbours_there_Å": "N 2.12, N 2.22, N 2.22, N 2.29, N 2.46", "guest_moves_Å": 2.5, "film's_largest_move_Å": 1.1}], "film's_bonds_changed_at_the_end": {"broken": {"Si–N": 1}, "made": {"Si–N": 1}}, "lasting_change_in_the_film_eV": -0.04}}, "cell 2": {"search": "8 paths that a learned potential proposed, 250 pulls (74 of them drawing together atoms of the film that had lost a bond) and 4 bands met 173 sites and 45 converged saddles, in 13,341 force calls, of which the last 7,684 gained little or nothing.", "barrier_eV": {"r²SCAN": 2.99, "r²SCAN+rVV10": 3.0, "PBEsol": 2.66, "HSE06": 2.87, "DD-PBE0": 2.87}, "r²SCAN": {"lowest_site": {"film's_bonds_changed": {"broken": {"N–H": 3}, "made": {"N–H": 1, "H–H": 1}}, "neighbours_Å": "N 2.10, N 2.23, N 2.40, N 2.44, N 2.59", "guest's_Bader_charge_e": 1.74, "cell's_moment_μB": 0, "film's_strain_energy_eV": 5.99, "atoms_within_3.6_Å_of_the_guest_xyz": "N 1.35 0.57 -1.51; N 0.81 1.98 0.62; N -2.06 0.26 -1.21; N -2.01 -1.05 0.89; N 2.01 -1.64 0.04; H 2.56 -0.84 -0.25; Si 1.55 2.17 -1.16; N -2.18 1.47 1.35; H -1.96 0.44 -2.21; Si -2.49 1.69 -0.35; Si 0.96 -0.12 -2.97; Si -2.74 -1.31 -0.74; N 0.40 -1.74 -2.61; Si 1.36 -2.56 -1.32; Si 1.70 1.88 2.17; N -1.39 2.98 -0.62; Si -0.32 3.35 0.65; Si -2.79 0.04 2.05; N 2.54 0.41 2.51"}, "highest_top": {"distance_from_the_lowest_site_Å": 8.6, "film's_bonds_changed_since_then": {"broken": {"N–H": 1, "H–H": 1}, "made": {"N–H": 2}}, "neighbours_Å": "H 1.74, N 2.29, N 2.66, N 2.72, N 2.72", "guest's_Bader_charge_e": 1.7, "cell's_moment_μB": 0, "lowest_empty_level": {"over_the_film's_valence_edge_eV": 4.1, "share_on_the_guest": 0.3}, "film's_strain_energy_eV": 6.03, "atoms_within_3.6_Å_of_the_guest_xyz": "H -0.06 1.68 -0.47; N -1.36 -0.05 -1.84; H -2.24 -0.06 -1.30; H -0.28 2.55 0.63; N 0.66 -1.28 2.23; N 2.61 -0.54 0.53; N -1.19 -2.43 -0.27; Si -1.03 -1.80 -1.96; Si 1.92 -1.98 1.19; H -2.26 1.58 1.30; N 2.26 2.19 0.74; N 0.63 -1.94 -2.52; N 1.40 -2.95 -0.16; N -0.20 2.94 1.60; Si -1.37 2.02 2.40; Si 2.91 0.88 1.61; N -0.96 0.57 3.29; Si 0.66 -0.02 3.46; N 2.87 0.91 -1.84"}, "hops": [{"top_eV": 2.0, "top_is": "the highest point of a pull or a band, as no saddle converged", "neighbours_at_the_top_Å": "N 2.13, N 2.16, N 2.19", "next_site_eV": 0.4, "neighbours_there_Å": "N 2.02, N 2.06, N 2.22, H 2.30, N 2.39", "guest_moves_Å": 3.5, "film's_largest_move_Å": 4.1, "lesser_sites_passed": 6}, {"top_eV": 1.16, "top_is": "the highest point of a pull or a band, as no saddle converged", "neighbours_at_the_top_Å": "H 1.83, H 1.89, N 1.98, N 2.20, N 2.43", "next_site_eV": 0.09, "neighbours_there_Å": "H 1.79, N 2.00, N 2.29, N 2.37, N 2.51", "guest_moves_Å": 2.1, "film's_largest_move_Å": 2.1, "lesser_sites_passed": 1}, {"top_eV": 2.99, "neighbours_at_the_top_Å": "H 1.74, N 2.29, N 2.66, N 2.72, N 2.72", "next_site_eV": 1.55, "neighbours_there_Å": "H 1.74, N 2.11, N 2.15, N 2.20, N 2.41", "guest_moves_Å": 5.7, "film's_largest_move_Å": 4.3, "lesser_sites_passed": 5}, {"top_eV": 2.85, "neighbours_at_the_top_Å": "H 1.78, N 2.16, N 2.37, N 2.44", "next_site_eV": 0.89, "neighbours_there_Å": "N 1.97, N 2.10, N 2.19, N 2.33, N 2.54", "guest_moves_Å": 0.2, "film's_largest_move_Å": 2.3, "lesser_sites_passed": 1}, {"top_eV": 2.63, "neighbours_at_the_top_Å": "H 1.76, N 2.19, N 2.35, N 2.39, N 2.46, Si 2.62", "next_site_eV": 1.62, "neighbours_there_Å": "N 2.04, N 2.14, N 2.41, N 2.52", "guest_moves_Å": 7.4, "film's_largest_move_Å": 2.7, "lesser_sites_passed": 3}, {"top_eV": 2.61, "neighbours_at_the_top_Å": "H 2.05, H 2.09, H 2.12, N 2.17, N 2.19", "next_site_eV": 1.1, "neighbours_there_Å": "N 2.12, N 2.15, H 2.18, N 2.24, N 2.27", "guest_moves_Å": 3.8, "film's_largest_move_Å": 1.3, "lesser_sites_passed": 1}], "film's_bonds_changed_at_the_end": {"broken": {"Si–H": 1, "N–H": 1, "H–H": 1}, "made": {"Si–H": 2, "N–H": 2}}, "lasting_change_in_the_film_eV": -0.04}}, "cell 3": {"search": "13 paths that a learned potential proposed, 638 pulls (133 of them drawing together atoms of the film that had lost a bond) and 18 bands met 243 sites and 102 converged saddles, in 25,271 force calls, of which the last 7,562 gained little or nothing.", "barrier_eV": {"r²SCAN": 2.99, "r²SCAN+rVV10": 2.97, "PBEsol": 2.86, "HSE06": 3.13, "DD-PBE0": 3.17}, "r²SCAN": {"lowest_site": {"film's_bonds_changed": {"broken": {"Si–N": 3}, "made": {"Si–Si": 1, "Si–N": 2}}, "neighbours_Å": "N 2.05, N 2.19, N 2.22, H 2.25, N 2.69", "cell's_moment_μB": 0, "film's_strain_energy_eV": 4.72, "atoms_within_3.6_Å_of_the_guest_xyz": "N 1.00 -1.63 -0.72; N -0.98 0.48 -1.90; N -2.17 0.31 0.31; H 1.34 1.20 -1.35; Si -2.32 -0.59 -1.21; N -0.90 0.39 2.51; N -1.78 -2.08 -0.34; N 2.51 -0.82 1.27; Si 1.72 -2.34 0.65; Si -2.42 -0.35 1.89; Si 1.88 -1.57 -2.14; H -0.45 -0.17 3.23; Si -2.69 1.94 0.25; Si -0.64 -0.53 -3.30; N 0.30 -3.10 1.38; Si -1.45 -2.88 1.11; Si -1.28 2.11 -2.38; Si 1.42 2.61 -1.76; Si 3.50 -0.06 -0.01; N -1.88 2.86 -0.96"}, "highest_top": {"distance_from_the_lowest_site_Å": 4.3, "film's_bonds_changed_since_then": {"broken": {"Si–N": 2}, "made": {"Si–N": 1}}, "neighbours_Å": "H 1.80, N 2.05, N 2.13", "cell's_moment_μB": 0, "film's_strain_energy_eV": 6.6, "atoms_within_3.6_Å_of_the_guest_xyz": "H -1.33 0.39 1.15; N 1.54 1.22 0.58; N -0.32 -0.69 -1.99; H 2.24 0.47 0.65; H 0.02 -1.65 -1.99; Si -2.74 0.19 0.57; N -2.69 0.38 -1.15; H 1.10 -2.40 1.35; N 1.61 -1.74 1.94; Si 1.02 0.17 -2.94; H -0.35 -3.12 0.31; H -0.92 2.65 -1.44; N -1.64 2.66 -0.71; Si 2.22 2.28 -0.74; H -1.10 -0.78 3.04; N 1.82 1.59 -2.29; Si 1.45 2.05 2.22; Si -2.20 -0.61 -2.47; N -2.94 -1.49 0.86"}, "hops": [{"top_eV": 2.4, "neighbours_at_the_top_Å": "H 1.83, N 2.04, N 2.06", "next_site_eV": 2.08, "neighbours_there_Å": "H 2.02, N 2.13, N 2.29, N 2.30", "guest_moves_Å": 5.0, "film's_largest_move_Å": 1.0, "lesser_sites_passed": 1}, {"top_eV": 2.91, "neighbours_at_the_top_Å": "H 2.01, N 2.12, N 2.26, N 2.26", "next_site_eV": 2.5, "neighbours_there_Å": "H 1.94, N 2.13, N 2.27, N 2.40", "guest_moves_Å": 0.1, "film's_largest_move_Å": 1.5, "lesser_sites_passed": 1}, {"top_eV": 2.99, "neighbours_at_the_top_Å": "H 1.80, N 2.05, N 2.13", "next_site_eV": 1.53, "neighbours_there_Å": "H 1.86, H 1.90, N 2.01, N 2.10, N 2.23, N 2.67", "guest_moves_Å": 2.9, "film's_largest_move_Å": 1.8, "lesser_sites_passed": 2}, {"top_eV": 2.66, "neighbours_at_the_top_Å": "H 1.64, N 1.96, N 2.13, N 2.14, N 2.59", "next_site_eV": 0.1, "neighbours_there_Å": "N 2.16, N 2.18, N 2.28, N 2.38, N 2.55", "guest_moves_Å": 4.3, "film's_largest_move_Å": 1.7}, {"top_eV": 0.43, "neighbours_at_the_top_Å": "N 2.05, N 2.17, N 2.21, H 2.28, N 2.43", "next_site_eV": 0.16, "neighbours_there_Å": "N 2.13, N 2.18, N 2.29, N 2.30", "guest_moves_Å": 0.1, "film's_largest_move_Å": 2.2}, {"top_eV": 2.73, "top_is": "the highest point of a pull or a band, as no saddle converged", "neighbours_at_the_top_Å": "N 2.05, N 2.20, N 2.23, Si 2.41, N 2.48, N 2.54", "next_site_eV": 2.32, "neighbours_there_Å": "N 2.25, N 2.26, H 2.30, N 2.30, N 2.41, N 2.51", "guest_moves_Å": 3.5, "film's_largest_move_Å": 1.5}], "film's_bonds_changed_at_the_end": {"broken": {"Si–N": 2}, "made": {"Si–N": 1}}, "lasting_change_in_the_film_eV": -2.09}}, "cell 4": {"search": "6 paths that a learned potential proposed, 415 pulls (46 of them drawing together atoms of the film that had lost a bond) and 13 bands met 186 sites and 43 converged saddles, in 17,703 force calls, of which the last 3,971 gained little or nothing.", "barrier_eV": {"r²SCAN": 2.69, "r²SCAN+rVV10": 2.63, "PBEsol": 2.33, "HSE06": 2.62, "DD-PBE0": 2.69}, "r²SCAN": {"lowest_site": {"film's_bonds_changed": {"broken": {"N–H": 1}, "made": {"Si–H": 1}}, "neighbours_Å": "H 1.78, N 1.97, N 1.99", "guest's_Bader_charge_e": 1.71, "cell's_moment_μB": 0, "film's_strain_energy_eV": 5.66, "atoms_within_3.6_Å_of_the_guest_xyz": "H -0.88 -0.76 -1.35; N 1.14 -1.61 0.03; N -0.09 1.98 -0.15; H -1.75 1.16 -1.89; N 1.21 0.18 -2.66; Si -0.42 -0.53 -2.85; Si 1.44 2.54 -0.68; N 2.68 1.43 0.08; Si 2.46 -1.64 1.10; Si 1.03 -2.73 -1.23; Si -1.44 2.88 0.33; N 2.41 -0.37 2.25; N -1.67 0.73 -2.81; Si 2.61 1.28 1.81; N -3.38 0.41 0.65; H 1.51 2.09 2.37; N 0.20 -2.29 -2.70"}, "highest_top": {"distance_from_the_lowest_site_Å": 4.5, "film's_bonds_changed_since_then": {"broken": {"Si–H": 1}, "made": {"Si–N": 1, "N–H": 1}}, "neighbours_Å": "H 1.92, N 2.16, N 2.29", "guest's_Bader_charge_e": 1.11, "cell's_moment_μB": 0, "highest_filled_level": {"over_the_film's_valence_edge_eV": 1.72, "share_on_the_guest": 0.29}, "film's_strain_energy_eV": 2.72, "atoms_within_3.6_Å_of_the_guest_xyz": "H -1.17 1.53 0.08; N 0.84 1.10 1.66; N 2.27 -0.13 -0.24; H 2.31 0.79 -0.70; H -1.12 1.92 -1.68; Si 2.48 0.40 1.43; H -0.03 -1.04 -2.84; N -0.91 2.88 0.64; Si 0.21 2.72 1.84; Si 1.04 0.71 3.31; N -0.76 2.81 -2.03"}, "hops": [{"top_eV": 0.44, "neighbours_at_the_top_Å": "H 1.75, N 2.00, N 2.03", "next_site_eV": 0.14, "neighbours_there_Å": "H 1.77, N 2.00, N 2.04", "guest_moves_Å": 0.4, "film's_largest_move_Å": 1.7, "lesser_sites_passed": 1}, {"top_eV": 2.65, "neighbours_at_the_top_Å": "H 1.90, N 2.02, N 2.21", "next_site_eV": 2.07, "neighbours_there_Å": "N 2.06, N 2.27", "guest_moves_Å": 1.3, "film's_largest_move_Å": 2.5}, {"top_eV": 2.68, "neighbours_at_the_top_Å": "N 2.18", "next_site_eV": 1.94, "neighbours_there_Å": "N 2.42, N 2.46", "guest_moves_Å": 3.4, "film's_largest_move_Å": 1.6}, {"top_eV": 2.69, "neighbours_at_the_top_Å": "H 1.92, N 2.16, N 2.29", "next_site_eV": 0.41, "neighbours_there_Å": "H 1.74, N 2.06, N 2.17, N 2.58", "guest_moves_Å": 1.4, "film's_largest_move_Å": 2.7}, {"top_eV": 1.85, "neighbours_at_the_top_Å": "H 1.71, N 2.18, N 2.47, N 2.48", "next_site_eV": 0.66, "neighbours_there_Å": "H 1.72, N 2.08, N 2.12, N 2.20", "guest_moves_Å": 4.7, "film's_largest_move_Å": 3.3, "lesser_sites_passed": 5}, {"top_eV": 1.87, "neighbours_at_the_top_Å": "N 1.93, N 2.01, N 2.02, H 2.06, N 2.61, Si 2.87", "next_site_eV": 1.68, "neighbours_there_Å": "N 1.99, N 2.00, N 2.11, N 2.13", "guest_moves_Å": 2.5, "film's_largest_move_Å": 2.2}], "film's_bonds_changed_at_the_end": {"broken": {"Si–N": 1, "Si–H": 1, "N–H": 1}, "made": {"Si–N": 1, "Si–H": 1, "N–H": 1}}, "lasting_change_in_the_film_eV": 2.79}}}, "doubts": ["Some of these results are doubtful; see the notes after them."], "notes_on_the_results": {"doubts": ["At the lowest site in cell 4, the guest binds to or undoes a flaw of the cell's own (N with 2 bonds), which may hold some of the charge, and may be rarer in a real film.", "In cell 4 the guest leaves the film damaged, so a lower way probably exists, which may be a collective one."]}, "run_times": ["further relaxations at one charge, in r²SCAN at the searches' cutoff, in our DFT code, 4 runs (133 atoms): 683 to 941 s each on 8 vCPUs (AMD EPYC).", "a stretch of the search for hops, in r²SCAN at the searches' cutoff, in our DFT code, 15 runs (133 atoms): 4,548 to 7,648 s each on 8 vCPUs (AMD EPYC, Intel Xeon).", "searches for saddles and their ends with a learned potential, and not DFT, 8 runs (133 atoms): 555 to 865 s each on one shared H100.", "saddles from proposed paths, in r²SCAN at the searches' cutoff, in our DFT code, 4 runs (133 atoms): 3,225 to 9,974 s each on 8 vCPUs (AMD EPYC, Intel Xeon).", "single points in r²SCAN, with the search for lower states, in our DFT code, 16 runs (132 to 133 atoms): 110 to 938 s each on 8 vCPUs (AMD EPYC, AMD EPYC 9755, Intel Xeon, Intel Xeon 6975P-C).", "single points in r²SCAN, then r²SCAN+rVV10, then PBEsol, with the search for lower states, in our DFT code, 12 runs (133 atoms): 53 to 186 s each on 8 vCPUs (AMD EPYC, AMD EPYC 9755, Intel Xeon).", "single points in HSE06, then DD-PBE0, with the search for lower states, in our DFT code, 6 runs (133 atoms): 83 to 244 s each on 16 vCPUs (AMD EPYC, Intel Xeon, Intel Xeon 6975P-C).", "relaxations of the film with the guest taken out, in r²SCAN at the searches' cutoff, in our DFT code, 4 runs (132 atoms): 184 to 857 s each on 4 vCPUs (AMD EPYC, Intel Xeon).", "bands that could complete a lower chain, in r²SCAN at the searches' cutoff, in our DFT code, 4 runs (133 atoms): 12 to 99 s each on one H100.", "a stretch of the search for hops, in r²SCAN at the searches' cutoff, in our DFT code, 4 runs (133 atoms): 685 to 8,017 s each on 16 vCPUs (AMD EPYC, Intel Xeon, Intel Xeon Platinum 8488C).", "a stretch of the search for hops, in r²SCAN at the searches' cutoff, in our DFT code (133 atoms): 756 s on one H100.", "single points in HSE06, then DD-PBE0, with the search for lower states, in our DFT code, 6 runs (133 atoms): 14 to 25 s each on one H100."]}